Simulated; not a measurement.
{"formula": "PbUV2O9", "space_group": "P2_1/c", "property": "effective masses", "method": {"name": "r²SCAN without spin–orbit coupling or phonons, as the bare bands' conductivity masses, averaged over each edge's carriers at 300 K", "program": "The DFT code and BoltzTraP2 26.3.1"}, "notes": ["A carrier's mass is the harmonic mean over directions.", "The distance to the next band is the least at one k-point, among the states within 0.1 eV of the edge.", "A density-of-states mass gives the effective density of states at 300 K, and can lie under the conductivity mass where a band isn't parabolic.", "Values are capped at 50 mₑ. A heavier mass is only rough, and the interpolation's noise can make it far too light.", "In reality an actinide's 5f bands are much changed by spin–orbit coupling and by correlation, which are left out, so the figures for any edge that is made of them are only a rough guide.", "Coordinates of k are in the reciprocal axes of the conventional cell.", "The remaining notes are on the crystal's structure and ground state.", "Where empty 5f levels set the gap, that in r²SCAN can be far narrower than a hybrid functional's, and we haven't tested it against measurement.", "With spin–orbit coupling a gap in r²SCAN is usually too narrow, so it needn't be nearer the real one than the gap without."], "caution": "Some of these results are doubtful; see the notes after them.", "values": {"electron_mass_mₑ": "over 50", "electron_masses_by_direction_mₑ": {"along a": "over 50", "along b": "over 50", "normal to the ab plane": "over 50"}, "electron_density_of_states_mass_mₑ": 33, "effective_density_of_conduction_states_at_300_K_per_cm3": 4.7e+21, "conduction_bottom_at": "Γ", "distance_to_the_next_conduction_band_eV": 0.0, "hole_mass_mₑ": 3.2, "hole_masses_by_direction_mₑ": {"at 6° from a": 2.5, "along b": 3.5, "at 6° from the normal to the ab plane": 3.8}, "hole_density_of_states_mass_mₑ": 3.7, "effective_density_of_valence_states_at_300_K_per_cm3": 1.8e+20, "valence_top_at": "near k = (0.4, 0, −0.28)", "distance_to_the_next_valence_band_eV": 0.0}, "structure": {"cell": {"a": 6.934, "b": 9.677, "c": 13.418, "beta": 118.65}, "sites": [["Pb", "4e", 0.1588, 0.1869, 0.4657], ["U", "4e", 0.2721, 0.5044, 0.7289], ["V", "4e", 0.2361, 0.5384, 0.3301], ["V", "4e", 0.3156, 0.7258, 0.0351], ["O", "4e", 0.0045, 0.6131, 0.229], ["O", "4e", 0.1188, 0.096, 0.8602], ["O", "4e", 0.1337, 0.6032, 0.9673], ["O", "4e", 0.1733, 0.1184, 0.114], ["O", "4e", 0.2095, 0.6954, 0.6123], ["O", "4e", 0.3621, 0.6447, 0.4527], ["O", "4e", 0.3837, 0.6251, 0.8439], ["O", "4e", 0.4096, 0.0058, 0.7792], ["O", "4e", 0.4348, 0.1552, 0.3755]], "relaxed_in": "r²SCAN", "starting_structure": "a calculated one from the Materials Project"}, "ground_state": {"method": "r²SCAN", "program": "dft", "energy_above_hull_meV_per_atom": 0, "magnetic_order": "none"}, "notes_on_the_results": {"notes": ["Electrons, whose edge lies at Γ: 56 mₑ along a, 160 along b and 370 normal to the ab plane, with a harmonic mean of 110. Their density-of-states mass, with all bands and valleys, is 32.6 mₑ. Two bands meet at the edge, to within 5 meV.", "HSE06 puts the conduction bottom near k = (0.4, 0, −0.28), so the electrons' masses may differ from these.", "With spin–orbit coupling the conduction bottom is at a point near k = (0.5, 0.33, 0), so the electrons' masses may differ from these.", "The remaining notes are on the crystal's structure and ground state.", "The ground state's band edges weren't searched for again with spin–orbit coupling, so its gap with that may be too wide."], "on_the_method": {"known_error": "We have no test on bands as narrow as its electrons' and holes', whose masses depend strongly on the functional, and whose real carriers often hop as small polarons."}}, "run_times": {"this_property": ["r²SCAN single point with band energies, 7 runs (52 atoms, 12 k-points): from 15 s (bands at 1 k-point) to 3.9 min (bands at 320 k-points) on 16 vCPUs, summing to 11 min.", "BoltzTraP2, band interpolation and Boltzmann transport (52 atoms, 24 bands, 305 irreducible k-points): 26 s on 4 vCPUs (AMD EPYC).", "Together these used 3.0 vCPU-hours."]}}